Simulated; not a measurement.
{"formula": "ZnTiO3", "space_group": "R-3", "property": "point defect", "of": {"defect": "Al on Ti's site"}, "method": {"name": "r²SCAN supercell at one k-point, searched from several starting structures in PBEsol, relaxed in VASP, given its energies by single points in our DFT code, corrected for its size, and set against HSE06's band edges, with VASP's changes of energy in a larger supercell of 190 atoms", "program": "VASP 6.6.1 for the supercells' structures, with our DFT code for their energies, our DFT code for the band edges and the permittivity, and pydefect 0.10.1 for the correction", "known_error": "Twenty-four acceptors' levels were 0.26 eV from measured ones on average, and mostly too deep; formation energies were 0.5 eV off for Schottky and Frenkel pairs, nearly all in halides, and a like calculation of neutral oxygen vacancies was 0.8 eV off; those tests had no larger supercell, with which 21 acceptors' error fell from 0.22 to 0.16 eV. All those tests but the oxygen vacancies' had VASP's energies for the supercells, and not our DFT code's. The cells weren't relaxed again in our DFT code, which would usually change the energies only slightly."}, "notes": ["Charges from +3 to −1 were calculated, in a supercell of 80 atoms whose images lie 10.1 Å apart. There, at one mean-value k-point, away from Γ, VASP relaxed 33 defect structures with PBEsol, and then, with r²SCAN, the best at each charge that the defect held. A relaxation stops, often at its first step in the second functional, once it is predicted to gain under 4 meV more in the first or 8 meV in the second, and that gain is counted. One that runs out of steps may have up to 50 meV left. The size correction (after Kumagai and Oba) uses a static permittivity of 20 to 26 by axis.", "This Al has no valence electron left to give once the defect's charge is −1, so at +1 the further holes are on the host's atoms. Only the nearest neighbours are listed, so longer bonds may be left out. In such a compound of Ti, HSE06's gap may be too wide as well as too narrow, and the levels' depths err with it. The edges' error also passes into the formation energies of charged states, and of those with a shallow or localised carrier.", "The remaining notes are on the crystal's structure and ground state.", "In a wide-gap oxide of Ti, V, Nb, Ta, Mo or W, the gap in r²SCAN is typically 0 to 15% below the measured edge of absorption, by our tests."], "caution": "Some of these results are doubtful; see the notes after them.", "structure": {"cell": {"a": 5.071, "c": 13.874}, "sites": [["Zn", "6c", 0, 0, 0.1395], ["Ti", "6c", 0, 0, 0.3542], ["O", "18f", 0.0163, 0.3702, 0.9209]], "relaxed_in": "r²SCAN", "starting_structure": "a calculated one from the Materials Project"}, "values": {"host_band_gap_eV": 4.77, "stable_charges": [1, -1], "further_charges_may_be_stable": true, "transition_levels": [{"charges": "+1/-1", "above_valence_band_eV": 0.84, "below_conduction_band_eV": 3.93}], "formation_energy_with_fermi_level_at_valence_band_top_eV": {"+1": 1.51, "-1": 3.2}, "formation_energy_with_fermi_level_in_mid_gap_eV": 0.81, "growth_for_these_energies": {"favours_the_defect": "most", "chemical_potentials_from_elements_at_0_K_eV": {"Al": -6.85, "Ti": -7.85}, "in_equilibrium_with": ["the phases into which the crystal would decompose, in its place", "O₂ gas at 1000 K and 1 bar", "solid ZnO from the Materials Project", "solid Zn₂Ti₃O₈ from the Materials Project", "solid ZnAl₂O₄ from the Materials Project"]}}, "ground_state": {"method": "r²SCAN", "program": "our DFT code", "energy_above_hull_meV_per_atom": 9, "magnetic_order": "none"}, "notes_on_the_results": {"notes": ["Aligned by the mean electrostatic potential, HSE06's valence-band top lies 0.78 eV below r²SCAN's, and its conduction-band bottom 0.54 eV above r²SCAN's, whose gap is 3.45 eV with the supercell's settings. Unless it is said below, a deep level stays put while those edges move, so its depth changes by that edge's shift.", "The formation energies and levels are from single points in our DFT code with r²SCAN, at the same k-point, on the structures that VASP relaxed: the perfect cell's and the defect's at charges of +3, +2, +1, 0 and −1, and also as the trapped hole distorts it. The elements' energies are our DFT code's too, as the chemical potentials are. The structures, the spins, the orbitals that decide which states count, the changes in the larger supercell and the relaxation that follows a capture are VASP's. So are r²SCAN's own gap and band edges above.", "With r²SCAN, VASP also relaxed the states that are stable or nearly so in a larger supercell, of 190 atoms whose images lie 13.6 Å apart, and corrected them likewise. That changed their energies by +0.02 eV at +1, +0.03 eV at 0 with the hole trapped and +0.01 eV at −1. The results include those changes, while the structures, the relaxation that follows a capture and any other state's energy are the first cell's. Counting from the valence-band top, the first cell alone gave (+1/0) at 0.84 eV; (0/−1) at 0.86 eV.", "The level (+1/−1) takes more than one electron at once, but there the charge 0 lies 0.00 eV higher with its hole self-trapped (and its self-interaction taken out), so near that a negative U isn't shown.", "At a charge of −1, it has 6 O at 1.88 to 2.00 Å, where Ti had 6 O at 1.87 to 2.09 Å. At a charge of +1, it has 6 O at 1.79 to 2.03 Å, where Ti had 6 O at 1.87 to 2.09 Å, and lies 0.3 Å off the site, and one O atom has moved 0.8 Å off its site, and two O have formed a bond of 1.53 Å.", "These energies put the crystal 9 meV per atom above its competing phases of other formulas, which is within the functional's error, so it is taken as level with them, which narrows the chemical potentials' range or fixes them.", "No figures are given for its capture of an electron at a charge of 0, since the larger supercell changed the energies of the two charges, but the atoms' relaxation between them was calculated only in the smaller one.", "With the Fermi level at the valence-band top, the formation energy is 2.36 eV at a charge of 0. By these runs that charge is never stable.", "O₂ is taken as no richer than at 1000 K and 1 bar, and all else is at 0 K. With the Fermi level less than 1.57 eV below the conduction-band bottom its energy is below zero, so it would form until it had pushed the Fermi level back.", "The remaining notes are on the crystal's structure and ground state.", "Only estimates put some other structures of this formula higher, so one may still be lower. They rest partly on a stored DFT result in our DFT code's r²SCAN, and partly on structures that a learned potential relaxed, and DFT didn't."]}, "run_times": {"this_property": ["Our DFT code, r²SCAN single point, 8 runs: from 4 s (10 atoms, 98 k-points) to 62 s (80 atoms, 1 k-point, spin-polarised) on 4 vCPUs, summing to 4.3 min.", "Our DFT code, HSE06 single point with band energies (10 atoms, 4×4×4 k-mesh, bands at 4 k-points): 33 s on 16 vCPUs (AMD EPYC).", "Our DFT code, r²SCAN single point with band energies (10 atoms, 6×6×6 k-mesh, bands at 4 k-points): 7 s on 4 vCPUs (AMD EPYC).", "Our DFT code, r²SCAN DFPT Γ-point phonons, permittivity and Born charges with their ground state (10 atoms, 98 k-points, further k-points of its own for the field's response): 13 s on 16 vCPUs (AMD EPYC).", "pydefect, finite-size charge corrections, 42 runs: 2 to 4 s each on 4 vCPUs, summing to 1.8 min.", "Our DFT code, r²SCAN single point with band energies (10 atoms, 6×6×6 k-mesh, bands at 18 k-points): 17 s on 4 vCPUs (Intel Xeon).", "Its runs, timed or not, include those on the perfect crystal, and any on an element, but not those behind its hull of competing phases."]}}